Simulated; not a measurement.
{"formula": "BaMn8O16", "space_group": "P2/c", "property": "band gap", "method": {"name": "HSE06, without phonons or spin–orbit coupling", "program": "dft", "known_error": "In our tests on 44 magnetic insulators of 3d metals, HSE06 missed the measured gap, mostly an edge of absorption, by 0.7 eV on average, and was usually too wide."}, "notes": ["Whether the gap is direct is left open, since the calculated cell is nearly 4 copies of a smaller one, whose bands it folds together.", "HSE06 can hold up moments and open a false gap in a compound that is really a metal, as many with one d electron or a mixed valence are.", "The remaining notes are on the crystal's structure and ground state.", "r²SCAN+U can choose the wrong magnetic order, or give one to a crystal that really has none."], "caution": "The crystal's structure or ground state is in some doubt; see the notes after the results.", "values": {"band_gap_eV": 1.62, "gap_type": null, "least_direct_gap_eV": null, "sizes_of_the_largest_moments_within_atomic_spheres_μB": {"Mn": 3.25}}, "structure": {"cell": {"a": 9.627, "b": 5.764, "c": 13.902, "beta": 133.38}, "sites": [["Ba", "2e", 0, 0.132, 0.25], ["Mn", "4g", 0.1813, 0.1282, 0.5856], ["Mn", "4g", 0.1805, 0.3717, 0.0833], ["Mn", "4g", 0.4769, 0.3827, 0.8944], ["Mn", "4g", 0.4836, 0.1206, 0.4007], ["O", "4g", 0.054, 0.1214, 0.9553], ["O", "4g", 0.0567, 0.3744, 0.4568], ["O", "4g", 0.2744, 0.1209, 0.2066], ["O", "4g", 0.2777, 0.3786, 0.6997], ["O", "4g", 0.3534, 0.1121, 0.911], ["O", "4g", 0.3556, 0.3685, 0.4007], ["O", "4g", 0.3869, 0.1297, 0.596], ["O", "4g", 0.383, 0.3582, 0.0974]], "relaxed_in": "r²SCAN+U (U = 1.7 eV on Mn)", "starting_structure": "a calculated one from the Materials Project"}, "ground_state": {"method": "r²SCAN+U", "program": "dft", "energy_above_hull_meV_per_atom": 0, "band_gap_eV": 0.54, "magnetic_order": "antiferromagnetic"}, "notes_on_the_results": {"notes": ["The remaining notes are on the crystal's structure and ground state.", "Against the structure on which the magnetic orders were first compared, the lowest one's relaxation strains the crystal by up to 2.3% and shifts atoms by up to 0.12 Å."]}, "run_times": {"this_property": ["HSE06 single point with band energies (50 atoms, 18 k-points, bands at 12 k-points, spin-polarised): 88 s on 32 vCPUs (AMD EPYC)."]}}